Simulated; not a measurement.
{"formula": "Dy2Ni2In", "space_group": "Cmmm", "property": "orbital make-up of the electronic states", "method": {"name": "r²SCAN, with Löwdin's projections of the states", "program": "our DFT code", "known_error": "In our tests on 61 crystals, our DFT code and VASP agreed within 0.05 eV on a centre and 1 point on a share nine times in ten, but another choice of orbitals often changes a share by 10 to 60% of itself, and typically moves a centre by 0.1 eV, or by 0.3 for an early metal's d and 0.7 for a metal's p."}, "notes": ["Our DFT code projects the states on free atoms' orbitals, made orthogonal by Löwdin's method, and our own script averages over energy, so counts and shares are approximate.", "A shell's centre is the mean energy of the middle 80% of its filled states, over all its element's atoms, and its marks are the means around their 10% and 90% points. Its count includes its share of the bonds, so a formally empty shell has one too.", "Energies are from the Fermi level, and states are counted down to −12 eV, or −17 for Dy 5d, In 5s and In 5p. A shell may have gaps between its marks, so its centre is a mean and needn't be a level. Weight in a distant band can pull a mark far out, and the centre too.", "Densities of states are of both spins, and are converged to about 5%, except beside narrow peaks and in dips. Those at the Fermi level are averaged over about 0.1 eV, so beside a steep edge they take in its tail.", "The rest of the states lies in shells that aren't named, such as most elements' outer s, or in no orbital, as between the atoms. Most metals' empty p shells aren't projected on, so their neighbours' counts and shares take in part of that weight.", "The d shell of Dy is wide enough to take in part of the neighbours' states, so its weight in the filled states and at the Fermi level can be too high.", "These states are calculated without spin–orbit coupling, which would split In 5p.", "The remaining notes are on the crystal's structure and ground state.", "Dy is calculated as trivalent, with its 4f electrons held in the core, so their moment and levels are left out. Its PAW file is pslibrary's, regenerated with an added f projector that was set by agreement with VASP."], "caution": "The crystal's structure or ground state is in some doubt; see the notes after the results.", "values": {"filled_shells": {"Dy 5d": {"electrons_per_atom": 2.2, "centre_eV": -2.31, "lower_mark_eV": -4.8, "upper_mark_eV": -0.5}, "Ni 3d": {"electrons_per_atom": 8.9, "centre_eV": -1.92, "lower_mark_eV": -2.9, "upper_mark_eV": -0.9}, "In 5s": {"electrons_per_atom": 1.2, "centre_eV": -5.73, "lower_mark_eV": -7.3, "upper_mark_eV": -2.7}, "In 5p": {"electrons_per_atom": 2.3, "centre_eV": -2.09, "lower_mark_eV": -5.0, "upper_mark_eV": -0.5}}, "states_at_the_fermi_level_per_eV_per_atom": 0.53, "mean_states_per_eV_per_atom_in_ranges_from_the_fermi_level": {"−1.5 to 0 eV": 1.15, "−0.3 to 0 eV": 0.52, "0 to 0.3 eV": 0.55, "0 to 1.5 eV": 0.63}, "shares_at_the_fermi_level_percent": {"Dy 5d": 37, "Ni 3d": 30, "In 5p": 17, "In 5s": 2, "the rest": 14}, "states_at_the_fermi_level_per_eV_per_atom_of_its_element": {"Dy 5d": 0.49, "Ni 3d": 0.4, "In 5s": 0.041, "In 5p": 0.44}}, "structure": {"cell": {"a": 3.876, "b": 14.185, "c": 3.644}, "sites": [["Dy", "4i", 0, 0.1383, 0], ["Ni", "4j", 0, 0.3001, 0.5], ["In", "2c", 0.5, 0, 0.5]], "relaxed_in": "r²SCAN", "starting_structure": "a calculated one from the Materials Project"}, "ground_state": {"method": "r²SCAN", "program": "our DFT code", "energy_above_hull_meV_per_atom": 0, "magnetic_order_without_4f_moments": "none"}, "notes_on_the_results": {"notes": ["Within 1.5 eV of the Fermi level the density of states, per eV and atom and averaged over about 0.1 eV, is highest (2.51) at the lower end of that range. Within 1.5 eV of the Fermi level it is lowest (0.51) at −0.20 eV.", "The remaining notes are on the crystal's structure and ground state.", "Learned potentials relaxed some other structures of this formula and put them higher, and DFT didn't calculate them, so one may still be lower."]}, "run_times": {"this_property": ["Our DFT code, r²SCAN single point with density of states (5 atoms, 10×10×10 k-mesh, 18×18×18 k-mesh for the density of states): 26 s on 16 vCPUs (AMD EPYC)."]}}